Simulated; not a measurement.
{"formula": "EuIrGa2", "space_group": "Cmcm", "property": "Bader charges", "method": {"name": "r²SCAN, with Bader's analysis of the density", "program": "our DFT code", "known_error": "In our tests on over 100 crystals, our DFT code's and VASP's mean charges of an element differed by 0.01 e in the median, and by about 0.3 e at most, in perchlorates, where our DFT code's match a calculation with all the electrons."}, "notes": ["A Bader charge is not an oxidation state: in a salt it's usually smaller, and in an alloy it also counts how the atoms share the space.", "Our own script averages the atoms' charges, and gives any maximum of the density on a bond between two like atoms of a non-metal or metalloid to those atoms.", "Electrons between the atoms, as in an electride, count as an atom's unless the density has a maximum there.", "The values leave out spin–orbit coupling.", "The remaining notes are on the crystal's structure and ground state.", "r²SCAN puts Eu's filled 4f levels too high, which narrows the gap of a compound of divalent Eu or closes it, and its volume can be 5% too small. It also binds trivalent Eu too weakly, by about 0.6 eV for each Eu atom beyond its usual error, in our test against measurement.", "r²SCAN can choose the wrong magnetic order in a metal."], "structure": {"cell": {"a": 4.129, "b": 10.734, "c": 7.237}, "sites": [["Eu", "4c", 0, 0.0602, 0.25], ["Ir", "4c", 0, 0.7848, 0.25], ["Ga", "8f", 0, 0.3382, 0.0544]], "relaxed_in": "r²SCAN", "starting_structure": "a calculated one from the Alexandria database"}, "values": {"mean_charges_e": {"Eu": 1.34, "Ir": -1.56, "Ga": 0.11}, "mean_basin_volumes_Å3": {"Eu": 19.8, "Ir": 24.5, "Ga": 18.0}}, "ground_state": {"method": "r²SCAN", "program": "our DFT code", "energy_above_hull_meV_per_atom": 17, "magnetic_order": "ferromagnetic"}, "run_times": {"this_property": ["Our DFT code, r²SCAN single point with Bader charges (8 atoms, 576 k-points, spin-polarised): 43 s on 16 vCPUs (Intel Xeon)."]}}